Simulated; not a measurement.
{"formula": "Ca2Pt4GeSi3", "space_group": "P-4m2", "property": "Bader charges", "method": {"name": "r²SCAN, with Bader's analysis of the density", "program": "our DFT code", "known_error": "In our tests on over 100 crystals, our DFT code's and VASP's mean charges of an element differed by 0.01 e in the median, and by about 0.3 e at most, in perchlorates, where our DFT code's match a calculation with all the electrons."}, "notes": ["Sites are numbered by element in the order of the structure's list, and are given only where an element's atoms differ by 0.05 e or more.", "A Bader charge is not an oxidation state: in a salt it's usually smaller, and in an alloy it also counts how the atoms share the space.", "Our own script averages the atoms' charges, and gives any maximum of the density on a bond between two like atoms of a non-metal or metalloid to those atoms.", "Electrons between the atoms, as in an electride, count as an atom's unless the density has a maximum there.", "The values leave out spin–orbit coupling."], "structure": {"cell": {"a": 4.223, "c": 9.932}, "sites": [["Ca", "2g", 0, 0.5, 0.2528], ["Pt", "1a", 0, 0, 0], ["Pt", "1b", 0.5, 0.5, 0], ["Pt", "2g", 0, 0.5, 0.6313], ["Ge", "1c", 0.5, 0.5, 0.5], ["Si", "1d", 0, 0, 0.5], ["Si", "2g", 0, 0.5, 0.872]], "relaxed_in": "r²SCAN", "starting_structure": "a calculated one from the Alexandria database"}, "values": {"mean_charges_e": {"Ca": 1.44, "Pt": -1.49, "Ge": 0.4, "Si": 0.89}, "charges_of_unlike_sites_e": {"Pt1": -1.27, "Pt2": -1.27, "Pt3": -1.7, "Si1": 0.77, "Si2": 0.95}, "mean_basin_volumes_Å3": {"Ca": 12.9, "Pt": 24.4, "Ge": 15.1, "Si": 12.8}}, "ground_state": {"method": "r²SCAN", "program": "our DFT code", "energy_above_hull_meV_per_atom": 8, "magnetic_order": "none"}, "run_times": {"this_property": ["Our DFT code, r²SCAN single point with Bader charges (10 atoms, 486 k-points): 45 s on 4 vCPUs (AMD EPYC)."]}}